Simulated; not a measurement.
{"formula": "Sr3CaMn2FeO10", "space_group": "I4mm", "property": "orbital make-up of the electronic states", "method": {"name": "r²SCAN+U (U = 1.7 eV on Mn and 2.5 eV on Fe), with Löwdin's projections of the states", "program": "our DFT code", "known_error": "In our tests on eleven compounds of Cr to Ni, VASP's U, which acts on other orbitals than our DFT code's, gave the d states 1 to 9 points more of the valence edge, in one made the lowest empty state another band's, and moved the d states' centre up by up to 0.4 eV and the anion's p down by up to 0.6 in the five where those were compared, while another choice of orbitals often changes a share by 10 to 60% of itself."}, "notes": ["Our DFT code projects the states on free atoms' orbitals, made orthogonal by Löwdin's method, and our own script averages over energy, so counts and shares are approximate.", "A shell's centre is the mean energy of the middle 80% of its filled states, over all its element's atoms, and its marks are the means around their 10% and 90% points. Its count includes its share of the bonds, so a formally empty shell has one too.", "What a shell has below the lowest energy that is counted, as in the 2s bands of N, O and F, is left out, so its count can be short.", "Energies are from the Fermi level, and states are counted down to −12 eV. A shell may have gaps between its marks, so its centre is a mean and needn't be a level. Weight in a distant band can pull a mark far out, and the centre too.", "The U lowers the filled states of the shell that it acts on and raises the empty ones, so these figures depend on its size.", "Densities of states are of both spins, and are converged to about 5%, except beside narrow peaks and in dips. Those at the Fermi level are averaged over about 0.1 eV, so beside a steep edge they take in its tail.", "The rest of the states lies in shells that aren't named, such as most elements' outer s, or in no orbital, as between the atoms. Most metals' empty p shells aren't projected on, so their neighbours' counts and shares take in part of that weight.", "The empty d shells of Sr and Ca are projected on for the shares, and not for the counts.", "The d shells of Sr and Ca are wide enough to take in part of the neighbours' states, so their weight at the Fermi level can be too high.", "The remaining notes are on the crystal's structure and ground state.", "r²SCAN+U can choose the wrong magnetic order, or give one to a crystal that really has none."], "caution": "The crystal's structure or ground state is in some doubt; see the notes after the results.", "structure": {"cell": {"a": 3.802, "c": 27.574}, "sites": [["Sr", "2a", 0, 0, 0], ["Sr", "2a", 0, 0, 0.134], ["Sr", "2a", 0, 0, 0.4023], ["Ca", "2a", 0, 0, 0.2701], ["Mn", "2a", 0, 0, 0.5624], ["Mn", "2a", 0, 0, 0.8401], ["Fe", "2a", 0, 0, 0.7032], ["O", "2a", 0, 0, 0.4935], ["O", "2a", 0, 0, 0.6334], ["O", "2a", 0, 0, 0.7714], ["O", "2a", 0, 0, 0.909], ["O", "4b", 0, 0.5, 0.0639], ["O", "4b", 0, 0.5, 0.2044], ["O", "4b", 0, 0.5, 0.3377]], "relaxed_in": "r²SCAN+U (U = 1.7 eV on Mn and 2.5 eV on Fe)", "starting_structure": "a calculated one from the Materials Project"}, "values": {"filled_shells": {"Mn 3d": {"electrons_per_atom": 4.8, "centre_eV": -4.46, "lower_mark_eV": -6.0, "upper_mark_eV": -1.4}, "Fe 3d": {"electrons_per_atom": 5.6, "centre_eV": -6.06, "lower_mark_eV": -7.4, "upper_mark_eV": -2.3}, "O 2p": {"electrons_per_atom": 5.1, "centre_eV": -2.71, "lower_mark_eV": -5.5, "upper_mark_eV": -1.0}}, "states_at_the_fermi_level_per_eV_per_atom": 0.093, "mean_states_per_eV_per_atom_in_ranges_from_the_fermi_level": {"−1.5 to 0 eV": 0.6, "−0.3 to 0 eV": 0.078, "0 to 0.3 eV": 0.11, "0 to 1.5 eV": 0.082}, "shares_at_the_fermi_level_percent": {"O 2p": 62, "Mn 3d": 16, "Fe 3d": 15, "Sr 4d": 1, "the rest": 6}, "states_at_the_fermi_level_per_eV_per_atom_of_its_element": {"Sr 4d": 0.004, "Ca 3d": 0.001, "Mn 3d": 0.13, "Fe 3d": 0.24, "O 2p": 0.098}}, "ground_state": {"method": "r²SCAN+U", "program": "our DFT code", "energy_above_hull_meV_per_atom": 41, "magnetic_order": "ferromagnetic", "kind_of_order_is_decided_in_this_method": false}, "notes_on_the_results": {"notes": ["Within 1.5 eV of the Fermi level the density of states, per eV and atom and averaged over about 0.1 eV, is highest (1.23) at −1.10 eV. It stays above half of that from −2.48 to −0.83 eV, which reaches beyond those 1.5 eV. Within 1.5 eV of the Fermi level it is lowest (0.061) at +0.85 eV.", "The remaining notes are on the crystal's structure and ground state.", "Another structure of this formula, one from the Materials Project in space group I4mm too but with its atoms arranged differently, lies 13 meV per atom below the crystal.", "The magnetic order is undecided, since the lowest states are too close to rank with confidence.", "The Fe ions lie on a symmetry axis and, by a rough count from the net moment, may have their d level partly filled, and no run started from a Jahn–Teller distortion that alternates from ion to ion. So r²SCAN+U could have missed a gap that needs such a distortion, or an order of the orbitals or charges.", "The electrons with a U may settle in several states, and this is the lowest that a search found in this cell.", "The crystal comes out as a metal with its U, which suits insulators: a U favours moments, and an order of charges or orbitals that would open a gap can be missed."]}, "run_times": {"this_property": ["Our DFT code, r²SCAN+U single point with density of states, 2 runs (17 atoms, 10×10×10 k-mesh, 17×17×17 k-mesh for the density of states, spin-polarised): 4.0 to 4.7 min each on 16 vCPUs (AMD EPYC).", "Of these, the runs added for the analysis of the shells (methods run: r²SCAN+U) used 65 vCPU-minutes.", "Of these, the runs added for the analysis of the Fermi level (methods run: r²SCAN+U) used 75 vCPU-minutes.", "A calculation may also rest on runs that weren't added for it."]}}